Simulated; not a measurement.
{"formula": "GaAs", "crystal": "GaAs", "space_group": "F-43m", "property": "how much a point defect lowers the lattice thermal conductivity", "of": {"defect": "Na on Ga's site", "site": "4a (0, 0, 0)", "charge": -2, "unpaired_electrons": 0, "guest's_distance_from_that_site_in_r²SCAN_Å": 0.0, "masses_amu": {"Na": 23.0, "Ga": 69.7}, "1e20_per_cm3_as_percent_of_the_atoms": 0.23}, "series": ["Defects on Ga's site in GaAs, at a charge of −2, as scatterers of heat", "Na on Ga's site in GaAs, at each charge, as a scatterer of heat", "Na on Ga's site in different crystals, at a charge of −2, as a scatterer of heat"], "method": {"programs": "VASP 6.6.1 for the forces, phono3py 4.13 for three-phonon scattering and the Boltzmann equation, FourPhonon 1.3 for four-phonon scattering, and our own scripts for the sum over the three lowest branches, isotope scattering (by Tamura's formula), relaxations, force constants and T-matrix", "steps": ["The defect's spin and starting structure were taken from a separate search of ours in VASP, among several structures. By that search's energies in r²SCAN, set against HSE06's band edges, this is its stable charge for Fermi levels from 0.77 to 1.36 eV above the valence-band top, in a gap of 1.36 eV.", "It was relaxed in r²SCAN in supercells of 64 and 216 sites, and from r²SCAN's structure in HSE06 and in PBEsol in 64, each at that method's own lattice constants, in a uniform background charge. Since one k-point can distort a defect in the small supercell, r²SCAN relaxed it there with 4 symmetric ones, and the force that one alone then leaves was taken out of the other two methods' relaxations. Its distances and stretching constants are given for the large supercell in r²SCAN, and for the small one in the other two.", "In each of those, force constants were calculated for the guest and its first neighbours, and for any far-moved or spin-bearing atoms and their neighbours, by moves of ±0.02 Å, with symmetry used for equivalent atoms. In r²SCAN's small supercell that was done for the nearest 17 atoms, out to about the second neighbours, and every method takes the outer ones' part from there. HSE06 and PBEsol take the change from the small supercell to the large one from r²SCAN. Further out, to about 11 Å, the change in the force constants comes from the defect's strain and the pure crystal's third-order constants.", "Each phonon's rate of scattering is the T-matrix's, which holds to all orders for one defect in an endless crystal (after Mingo and others, 2010). It's averaged over the defect's orientations, multiplied by the concentration, and added to the phonon's other rates. A rate that is given for a frequency is a weighted mean over the phonons within about 12% of it, each scaled to it as the fourth power (or within about 20% and as the square, for the pure crystal's). So near a sharp resonance it can be far from the rate at that very frequency. Mass and bonds interfere, so their separate parts don't add up to the whole. A resonance here is a frequency at which one scattering channel's phase shift rises through an odd multiple of π/2, where that channel scatters as strongly as it can. It may be sharp or very broad, and is counted only if the shift goes on by at least 0.1π before it falls back. The shifts are found with the crystal's spectrum smoothed over about 0.2% of its highest frequency, so a resonance that needs a sharper feature of that spectrum, such as a flat band's edge, isn't counted. In 200 tests on coarser grids of frequencies and wavevectors, 96% gave the same result within 3%. In the others the lowest resonance moved by up to 60%, or was found on only one grid.", "The pure crystal was relaxed in each method, at 0 K and with no thermal expansion. HSE06's was relaxed in r²SCAN with the hybrid's change in the forces and stress added, as found in a supercell of 64 atoms.", "Its harmonic force constants come from moving each atom by ±0.02 Å, in r²SCAN in a supercell of 216 atoms. HSE06's and PBEsol's are those, plus the method's own difference from r²SCAN in 64 atoms. Each supercell has one k-point, away from Γ, and a cutoff of 420 eV. The host's Ga has its d shell in the PAW core. The dipoles' long-range part has VASP's Born charges in PBEsol, and the electronic permittivity in r²SCAN from our DFT code. It's multiplied by 1.01 in HSE06 and 0.88 in PBEsol, as fitted to their distant force constants.", "Its third- and fourth-order constants were fitted to the forces in small, randomly shaken supercells, in r²SCAN and in PBEsol. HSE06 has no fit of its own. It takes r²SCAN's, with the third order multiplied by 1.03, the ratio of the two methods' cubic forces in one shaken supercell.", "The conductivity is the lattice's alone, with three-phonon, four-phonon and natural isotope scattering, and is a mean over directions unless one is named. Relaxation times were summed over a mesh of 29,791 wavevectors, except in the three lowest branches, which our own script summed over 6,000 distinct ones that crowd towards Γ. There the three- and four-phonon rates are interpolated, with the three-phonon ones near Γ calculated on meshes two and four times as fine. For longer waves than were calculated, both are taken to fall as the square of the frequency. What the full solution of the Boltzmann equation adds to the relaxation times' result was taken from a mesh of 9,261 wavevectors, and the tunnelling between branches was added."], "known_error": "This method missed our pass mark against measurements at 300 K. For 11 impurities that give few free carriers, r²SCAN's added thermal resistivity is typically off by a factor of 1.6, either way, where the mark was 1.5. The worst three are off by 2.5 to 3, and the conductivity itself typically by 22%. Of 21 pairs of their samples that differ clearly, 15 are in the right order. A twelfth impurity gave no result. It's much worse for dopants that give free carriers. For five in Si, 3C-SiC and GaN, the measured added resistivity is typically four times r²SCAN's, and can be far more, probably because the carriers' own scattering is left out. So these values aren't those of a crystal with that many free carriers. The change in the force constants is cut off beyond the nearest atoms, in every method alike. Against r²SCAN's own forces for a frozen sound wave, on ten dopants, that put the bonds' part of the scattering off by about 10% in the middle of the acoustic band, and by a typical factor of 1.5 (2.7 at worst) at the lowest frequencies tested, either way. Against published calculations of 12 defects, r²SCAN's added resistivity is within 40% for nine. For three shallow dopants it's about two to four times smaller than theirs, which we haven't explained."}, "results": {"r²SCAN": {"mean_conductivity_at_300_K_without_free_carriers_W_per_m_K": {"pure": 43.2, "1e17 per cm³": 43.0, "1e18 per cm³": 41.6, "1e19 per cm³": 34.7, "1e20 per cm³": 20.3, "1e21 per cm³": 7.89}, "defects_per_cm3_that_lower_it_by": {"a tenth": 3.5e+18, "half": 8.2e+19}, "with_1e20_defects_per_cm3": {"fall_at_300_K_percent": 53, "added_thermal_resistivity_at_300_K_m_K_per_kW": 26, "conductivity_at_300_K_with_part_of_the_scattering_W_per_m_K": {"the change of mass alone": 37.5, "the change of the bonds alone": 19.9}, "other_conductivities_W_per_m_K": {"at 200 K": {"pure": 70.5, "with_defects": 27.4}, "at 400 K": {"pure": 30.7, "with_defects": 16.2}, "at 600 K": {"pure": 19.0, "with_defects": 11.6}, "with boundaries that limit free paths to 20 nm, at 300 K": {"pure": 7.19, "with_defects": 5.18}, "with boundaries that limit free paths to 100 nm, at 300 K": {"pure": 16.6, "with_defects": 9.27}, "with boundaries that limit free paths to 1000 nm, at 300 K": {"pure": 31.2, "with_defects": 13.9}}, "below_which_half_of_the_heat_is_carried_by_relaxation_times_at_300_K": {"frequency_THz": {"pure": 1.8}, "free_path_nm": {"pure": 190}}, "mean_scattering_rates_of_phonons_at_300_K_per_ns": {"0.5 THz": {"by_the_defects": 0.2, "by_their_mass_alone": 0.0048, "by_their_bonds_alone": 0.2, "in_the_pure_crystal": 2.2}, "1 THz": {"by_the_defects": 6.3, "by_their_mass_alone": 0.086, "by_their_bonds_alone": 11, "in_the_pure_crystal": 4.8}, "1.5 THz": {"by_the_defects": 220, "by_their_mass_alone": 0.56, "by_their_bonds_alone": 98, "in_the_pure_crystal": 9.0}, "2 THz": {"by_the_defects": 110, "by_their_mass_alone": 3.4, "by_their_bonds_alone": 100, "in_the_pure_crystal": 30}, "3 THz": {"by_the_defects": 62, "by_their_mass_alone": 25, "by_their_bonds_alone": 67, "in_the_pure_crystal": 49}, "4 THz": {"by_the_defects": 18, "by_their_mass_alone": 5.6, "by_their_bonds_alone": 17, "in_the_pure_crystal": 85}}}, "lowest_resonance": {"frequency_THz": 1.5}, "the_guest's_neighbours": [{"to": "4 As", "distance_Å": 2.61, "stretching_constant_eV_per_Å2": 4.4}], "Ga's_neighbours_in_the_pure_crystal": [{"to": "4 As", "distance_Å": 2.46, "stretching_constant_eV_per_Å2": 5.9}], "principal_stiffnesses_against_moving_that_atom_alone_eV_per_Å2": {"Na": [5.6, 5.6, 5.6], "Ga in the pure crystal": [9.6, 9.6, 9.6]}}, "HSE06": {"mean_conductivity_at_300_K_without_free_carriers_W_per_m_K": {"pure": 46.9, "1e17 per cm³": 46.7, "1e18 per cm³": 45.1, "1e19 per cm³": 37.5, "1e20 per cm³": 21.7, "1e21 per cm³": 8.34}, "defects_per_cm3_that_lower_it_by": {"a tenth": 3.3e+18, "half": 7.9e+19}, "with_1e20_defects_per_cm3": {"fall_at_300_K_percent": 54, "added_thermal_resistivity_at_300_K_m_K_per_kW": 25, "conductivity_at_300_K_with_part_of_the_scattering_W_per_m_K": {"the change of mass alone": 40.6, "the change of the bonds alone": 21.2}, "other_conductivities_W_per_m_K": {"at 200 K": {"pure": 76.5, "with_defects": 29.2}, "at 400 K": {"pure": 33.4, "with_defects": 17.4}, "at 600 K": {"pure": 20.8, "with_defects": 12.5}, "with boundaries that limit free paths to 20 nm, at 300 K": {"pure": 7.42, "with_defects": 5.33}, "with boundaries that limit free paths to 100 nm, at 300 K": {"pure": 17.3, "with_defects": 9.62}, "with boundaries that limit free paths to 1000 nm, at 300 K": {"pure": 33.3, "with_defects": 14.7}}, "below_which_half_of_the_heat_is_carried_by_relaxation_times_at_300_K": {"frequency_THz": {"pure": 1.8}, "free_path_nm": {"pure": 220}}, "mean_scattering_rates_of_phonons_at_300_K_per_ns": {"0.5 THz": {"by_the_defects": 0.18, "by_their_mass_alone": 0.0046, "by_their_bonds_alone": 0.18, "in_the_pure_crystal": 1.9}, "1 THz": {"by_the_defects": 5.3, "by_their_mass_alone": 0.082, "by_their_bonds_alone": 8.9, "in_the_pure_crystal": 4.4}, "1.5 THz": {"by_the_defects": 220, "by_their_mass_alone": 0.52, "by_their_bonds_alone": 93, "in_the_pure_crystal": 7.9}, "2 THz": {"by_the_defects": 110, "by_their_mass_alone": 3.0, "by_their_bonds_alone": 100, "in_the_pure_crystal": 27}, "3 THz": {"by_the_defects": 63, "by_their_mass_alone": 25, "by_their_bonds_alone": 68, "in_the_pure_crystal": 50}, "4 THz": {"by_the_defects": 20, "by_their_mass_alone": 6.3, "by_their_bonds_alone": 20, "in_the_pure_crystal": 70}}}, "lowest_resonance": {"frequency_THz": 1.5}, "the_guest's_neighbours": [{"to": "4 As", "distance_Å": 2.6, "stretching_constant_eV_per_Å2": 4.5}], "Ga's_neighbours_in_the_pure_crystal": [{"to": "4 As", "distance_Å": 2.45, "stretching_constant_eV_per_Å2": 6.1}], "principal_stiffnesses_against_moving_that_atom_alone_eV_per_Å2": {"Na": [5.4, 5.5, 5.5], "Ga in the pure crystal": [10.0, 10.0, 10.0]}}, "PBEsol": {"mean_conductivity_at_300_K_without_free_carriers_W_per_m_K": {"pure": 36.9, "1e17 per cm³": 36.7, "1e18 per cm³": 35.1, "1e19 per cm³": 28.8, "1e20 per cm³": 16.8, "1e21 per cm³": 6.61}, "defects_per_cm3_that_lower_it_by": {"a tenth": 2.7e+18, "half": 7.4e+19}, "with_1e20_defects_per_cm3": {"fall_at_300_K_percent": 54, "added_thermal_resistivity_at_300_K_m_K_per_kW": 32, "conductivity_at_300_K_with_part_of_the_scattering_W_per_m_K": {"the change of mass alone": 33.1, "the change of the bonds alone": 16.8}, "other_conductivities_W_per_m_K": {"at 200 K": {"pure": 61.0, "with_defects": 22.9}, "at 400 K": {"pure": 26.2, "with_defects": 13.4}, "at 600 K": {"pure": 16.1, "with_defects": 9.57}, "with boundaries that limit free paths to 20 nm, at 300 K": {"pure": 6.14, "with_defects": 4.54}, "with boundaries that limit free paths to 100 nm, at 300 K": {"pure": 13.6, "with_defects": 7.87}, "with boundaries that limit free paths to 1000 nm, at 300 K": {"pure": 25.8, "with_defects": 11.4}}, "below_which_half_of_the_heat_is_carried_by_relaxation_times_at_300_K": {"frequency_THz": {"pure": 1.6}, "free_path_nm": {"pure": 250}}, "mean_scattering_rates_of_phonons_at_300_K_per_ns": {"0.5 THz": {"by_the_defects": 0.49, "by_their_mass_alone": 0.006, "by_their_bonds_alone": 0.54, "in_the_pure_crystal": 1.9}, "1 THz": {"by_the_defects": 75, "by_their_mass_alone": 0.11, "by_their_bonds_alone": 370, "in_the_pure_crystal": 5.0}, "1.5 THz": {"by_the_defects": 73, "by_their_mass_alone": 0.83, "by_their_bonds_alone": 60, "in_the_pure_crystal": 11}, "2 THz": {"by_the_defects": 85, "by_their_mass_alone": 5.0, "by_their_bonds_alone": 86, "in_the_pure_crystal": 44}, "3 THz": {"by_the_defects": 59, "by_their_mass_alone": 29, "by_their_bonds_alone": 61, "in_the_pure_crystal": 70}, "4 THz": {"by_the_defects": 33, "by_their_mass_alone": 4.9, "by_their_bonds_alone": 32, "in_the_pure_crystal": 130}}}, "lowest_resonance": {"frequency_THz": 1.1}, "the_guest's_neighbours": [{"to": "4 As", "distance_Å": 2.59, "stretching_constant_eV_per_Å2": 4.4}], "Ga's_neighbours_in_the_pure_crystal": [{"to": "4 As", "distance_Å": 2.46, "stretching_constant_eV_per_Å2": 5.9}], "principal_stiffnesses_against_moving_that_atom_alone_eV_per_Å2": {"Na": [5.2, 5.2, 5.3], "Ga in the pure crystal": [9.3, 9.3, 9.3]}}}, "agreement": "At 300 K, 1e20 of these defects per cm³ lower the mean conductivity by 53% in r²SCAN, 54% in HSE06 and 54% in PBEsol. So the methods roughly agree on the added resistivity, whose largest value is 1.30 times the smallest. Beside that of the Ga that it replaces, the guest's mean stiffness is 42% lower in r²SCAN, 45% lower in HSE06 and 44% lower in PBEsol. In every method the change of the bonds alone scatters more than that of mass. The lowest resonance is at 1.5 THz in r²SCAN, 1.5 THz in HSE06 and 1.1 THz in PBEsol.", "structure": {"host": {"cell_in_Å": {"r²SCAN": {"a": 5.672}, "HSE06": {"a": 5.667}, "PBEsol": {"a": 5.683}}, "sites_in_r²SCAN": [["Ga", "4a", 0.0, 0.0, 0.0], ["As", "4c", 0.25, 0.25, 0.25]], "starting_structure": "a measured one from the Crystallography Open Database"}, "the_guest's_place_in_r²SCAN_as_fractions_of_the_cell": [0.0, 0.0, 0.0], "nearby_atoms_in_r²SCAN_in_Å_from_the_guest_with_x_along_a_and_y_in_the_plane_of_a_and_b": [["Na", 0.0, 0.0, 0.0], ["As", 1.5, 1.5, 1.51], ["As", -1.51, -1.51, 1.51], ["As", -1.51, 1.5, -1.5], ["As", 1.5, -1.51, -1.5], ["Ga", 2.85, 2.85, 0.06], ["Ga", -2.85, -2.85, 0.06], ["Ga", -2.85, 0.06, -2.85], ["Ga", -0.06, 2.85, -2.85], ["Ga", 2.85, 0.06, 2.85], ["Ga", -0.06, -2.85, 2.85], ["Ga", 2.85, -2.85, -0.06], ["Ga", 0.06, -2.85, -2.85], ["Ga", 2.85, -0.06, -2.85], ["Ga", -2.85, 2.85, -0.06], ["Ga", -2.85, -0.06, 2.85], ["Ga", 0.06, 2.85, 2.85]]}, "notes": {"on all the methods": ["These values are for this defect alone, spread at random, with no clusters or precipitates. The higher concentrations may be far more than the crystal can dissolve.", "A charged defect comes with free carriers or with other defects that balance its charge, and their own scattering is left out, as is any heat that carriers conduct. For a shallow dopant, the free carriers can scatter more than the dopant does.", "The charge's pull on the ions is included only within the supercell. In 16 tests in r²SCAN, carrying it on to 11 Å by Coulomb's law typically raised the added resistivity by about 10% (from −4 to +21%), so it's probably a little low here, unless other charges screen that pull. The rates at the lowest frequencies typically rose by half, and at most nearly threefold, while some others fell. In 56 more tests it moved the lowest resonance by over 10% in about a tenth, and at most by a factor of two.", "In r²SCAN the defect has less symmetry in the small supercell than in the large one. So where HSE06 and PBEsol split neighbours or stiffnesses that are alike in r²SCAN, that's probably their small supercell's doing.", "Spin–orbit coupling is left out.", "In r²SCAN, the added resistivity at 1e20 per cm³ changes by 1.2% without the finest mesh of wavevectors, by relaxation times, and by 12% if the second neighbours' own force constants come from the strain alone.", "The pure crystal's own force constants and scattering rates were calculated once beforehand, in 113 core-hours, which the runs below leave out.", "VASP prints its BRMIX warning once in a charged cell's first, rough run, since that starts from neutral atoms' density. That one is harmless."], "on r²SCAN": ["Left free, it lost some of the symmetry of r²SCAN's structure in the small supercell, but gained only 2 meV by that. The single k-point lacks that symmetry too and is the likely cause, so it was relaxed again with the symmetry held, and that is the structure used."], "on HSE06": ["Left free, it lost some of the symmetry of r²SCAN's structure in the small supercell, but gained under 1 meV by that. The single k-point lacks that symmetry too and is the likely cause, so it was relaxed again with the symmetry held, and that is the structure used."], "on PBEsol": ["The guest is held so loosely that it would move by 0.19 Å (root mean square) along its softest direction at 300 K, against 0.10 Å in the pure crystal. Harmonic force constants describe that poorly, so these values are rough.", "Left free, it lost some of the symmetry of r²SCAN's structure in the small supercell, but gained under 1 meV by that. The single k-point lacks that symmetry too and is the likely cause, so it was relaxed again with the symmetry held, and that is the structure used."]}, "run_times": ["r²SCAN relaxation in VASP, 4 runs (64 to 216 atoms): 1,036 to 1,885 s each on 32 vCPUs (AMD EPYC, Intel Xeon).", "r²SCAN relaxation in VASP (64 atoms): 211 s on 16 vCPUs (AMD EPYC).", "r²SCAN force constants in VASP (64 atoms): 1,080 s on 16 vCPUs (AMD EPYC).", "the change in the force constants, and the supercell's stability, 4 runs: 1 to 2 s each on 4 vCPUs (AMD EPYC, Intel Xeon).", "r²SCAN force constants in VASP, 2 runs (216 atoms): 795 to 2,134 s each on 32 vCPUs (Intel Xeon).", "the T-matrix, and the Boltzmann equation in phono3py, 3 runs: 302 to 371 s each on 16 vCPUs (AMD EPYC, Intel Xeon).", "the scattering's phase shifts, for any resonances, 3 runs: 88 to 102 s each on 16 vCPUs (AMD EPYC).", "HSE06 relaxation in VASP, 2 runs (64 atoms): 344 to 578 s each on 16 vCPUs (AMD EPYC).", "HSE06 force constants in VASP (64 atoms): 1,201 s on 16 vCPUs (AMD EPYC).", "PBEsol relaxation in VASP, 2 runs (64 atoms): 49 to 68 s each on 16 vCPUs (AMD EPYC).", "PBEsol force constants in VASP (64 atoms): 149 s on 16 vCPUs (AMD EPYC)."]}